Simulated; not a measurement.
{"formula": "Ba2PdCuBi2", "space_group": "P-6m2", "property": "plasma frequency and Fermi velocity", "method": {"name": "r²SCAN+rVV10", "program": "The DFT code and BoltzTraP2 26.3.1", "known_error": "In our tests on 28 metals, its plasma frequencies missed the measured ones by 13% in the median and were mostly too high, most of all in the magnets Fe and FeSn, at 1.7 and 2.6 times the measured."}, "notes": ["BoltzTraP2 interpolated the bands from 640 irreducible k-points. The sums over the Fermi surface are at 300 K, without spin–orbit coupling. The plasma frequency is Drude's, unscreened. All electrons are taken to have one mean free path λ, which isn't calculated. Correlations that make electrons heavier are left out."], "structure": {"cell": {"a": 4.685, "c": 9.732}, "sites": [["Ba", "2g", 0, 0, 0.2456], ["Pd", "1c", "1/3", "2/3", 0], ["Cu", "1f", "2/3", "1/3", 0.5], ["Bi", "1d", "1/3", "2/3", 0.5], ["Bi", "1e", "2/3", "1/3", 0]], "relaxed_in": "r²SCAN+rVV10", "starting_structure": "a calculated one from the Open Quantum Materials Database"}, "values": {"plasma_frequency_eV": 2.98, "rms_fermi_velocity_1e5_m_per_s": 6.39, "resistivity_times_mean_free_path_1e-16_ohm_m2": 36.8, "lowest_plasma_frequency_eV": 0.24, "highest_plasma_frequency_eV": 3.65, "resistivity_times_mean_free_path_along_best_axis_1e-16_ohm_m2": 24.6, "resistivity_times_mean_free_path_along_worst_axis_1e-16_ohm_m2": null}, "ground_state": {"method": "r²SCAN+rVV10", "program": "dft", "energy_above_hull_meV_per_atom": 44, "magnetic_order": "none"}, "notes_on_the_results": {"notes": ["The plasma frequency is 3.65 eV in the ab plane and 0.24 along c, with a root mean square of 2.98. On their own k-mesh, these sums have 0.26 states per eV and atom at the Fermi level.", "The resistivity times λ is 24.6 × 10⁻¹⁶ Ω m² in the ab plane and 5100 along c, with a harmonic mean of 36.8. A product of over 999 isn't given as a value, since it is only rough, and the k-mesh's noise can make it far too low.", "The remaining notes are on the crystal's structure and ground state.", "Spin–orbit coupling takes the ground state's density of states at the Fermi level from 0.25 to 0.33 per eV per atom."]}, "run_times": {"this_property": ["r²SCAN+rVV10 single point with band energies, 2 runs (6 atoms, 324 k-points): 21 s (bands at 42 k-points) and 30 s (bands at 96 k-points) on 4 vCPUs (AMD EPYC).", "r²SCAN+rVV10 single point with band energies, 5 runs (6 atoms, 324 k-points): from 16 s (bands at 320 k-points) to 19 s (bands at 640 k-points) on 16 vCPUs (AMD EPYC), summing to 85 s.", "BoltzTraP2, band interpolation and Boltzmann transport, 4 runs (6 atoms, 4 bands): from 3 s (42 irreducible k-points) to 5 s (640 irreducible k-points) on 4 vCPUs (AMD EPYC), summing to 15 s.", "Together these used 27 vCPU-minutes."]}}